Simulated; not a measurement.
{"formula": "InP2S6", "space_group": "R3", "property": "Bader charges", "method": {"name": "r²SCAN+rVV10, with Bader's analysis of the density", "program": "our DFT code", "known_error": "In our tests on over 100 crystals, our DFT code's and VASP's mean charges of an element differed by 0.01 e in the median, and by about 0.3 e at most, in perchlorates, where our DFT code's match a calculation with all the electrons."}, "notes": ["A Bader charge is not an oxidation state: in a salt it's usually smaller, and in an alloy it also counts how the atoms share the space.", "Our own script averages the atoms' charges, and gives any maximum of the density on a bond between two like atoms of a non-metal or metalloid to those atoms.", "Electrons between the atoms, as in an electride, count as an atom's unless the density has a maximum there."], "caution": "The crystal's structure or ground state is in some doubt; see the notes after the results.", "values": {"mean_charges_e": {"In": 1.41, "P": 1.46, "S": -0.72}, "mean_basin_volumes_Å3": {"In": 15.5, "P": 10.7, "S": 27.9}}, "structure": {"cell": {"a": 6.021, "c": 19.499}, "sites": [["In", "3a", 0, 0, 0], ["P", "3a", 0, 0, 0.2743], ["P", "3a", 0, 0, 0.391], ["S", "9b", 0.0094, 0.3453, 0.0851], ["S", "9b", 0.0111, 0.6677, 0.9136]], "relaxed_in": "r²SCAN+rVV10", "starting_structure": "a calculated one from the Alexandria database"}, "ground_state": {"method": "r²SCAN+rVV10", "program": "our DFT code", "energy_above_hull_meV_per_atom": 91, "magnetic_order": "ferromagnetic", "kind_of_order_is_decided_in_this_method": false}, "notes_on_the_results": {"notes": ["The remaining notes are on the crystal's structure and ground state.", "The magnetic order is undecided, since the lowest states are too close to rank with confidence. DFT often gives a metal weak moments that the real one lacks, so this one's may not be real."]}, "run_times": {"this_property": ["Our DFT code, r²SCAN+rVV10 single point with Bader charges (9 atoms, 448 k-points, spin-polarised): 47 s on 16 vCPUs (AMD EPYC)."]}}